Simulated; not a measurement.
{"formula": "TeO2", "space_group": "Pbca", "property": "refractive index and optical absorption", "method": {"name": "r²SCAN+rVV10 by independent particles, moved to HSE06's gap, without excitons, local fields, phonons or spin–orbit coupling", "program": "dft", "known_error": "In our tests on 54 crystals with direct gaps over 1.2 eV, it missed the refractive index measured below the gap by 3% on average, while Abbe numbers were about a quarter too high, and absorption near the edge was often only half the measured."}, "notes": ["Local fields would lower the index and the absorption most for light polarised perpendicular to its chains. If p, d or f levels of Te form a band edge, spin–orbit coupling mixes them, which can brighten a weak or forbidden transition, though not one that parity forbids, and can shrink the spread between polarisations.", "The onsets share the error of HSE06's gap. In our tests on 150 semiconductors to which it gave 1 to 4 eV, HSE06 missed the measured gap by 0.3 eV on average, and was up to about 1 eV too narrow in ionic ones.", "The remaining notes are on the crystal's structure and ground state.", "A crystal with this formula and space group has been made, but this one began from another, predicted structure, and needn't have the same arrangement of atoms.", "The gap in r²SCAN+rVV10 is typically 20 to 30% too narrow, by our tests."], "caution": "Some of these results are doubtful; see the notes after them.", "structure": {"cell": {"a": 5.21, "b": 13.784, "c": 5.105}, "sites": [["Te", "8c", 0.1869, 0.1276, 0.0755], ["O", "8c", 0.0171, 0.2076, 0.3325], ["O", "8c", 0.1375, 0.5476, 0.3272]], "relaxed_in": "r²SCAN+rVV10", "starting_structure": "a calculated one from the Alexandria database"}, "values": {"refractive_index_at_long_wavelengths": 2.13, "electronic_permittivity": 4.55, "refractive_index_at_589_nm": 2.2, "refractive_index_at_589_nm_by_polarisation": {"along a": 2.32, "along b": 2.26, "along c": 2.01}, "birefringence_at_long_wavelengths": 0.275, "birefringence_at_589_nm": 0.311, "abbe_number": 23, "onset_of_direct_absorption_at_1_per_μm_eV": 4.37, "onset_above_band_gap_eV": 0.57, "onset_of_direct_absorption_at_10_per_μm_eV": 4.8, "direct_absorption_at_589_nm_per_μm": 0, "efficiency_of_an_ideal_solar_cell_0.5_μm_thick_by_direct_absorption_percent": 0.0}, "measured": ["Measured on TeO2 (alpha, tetragonal paratellurite, P41212): electronic permittivity 5.38 (single crystal, along c, 300 K, FT-IR reflectance).", "Measured: refractive index 2.18 (tellurite, orthorhombic, at 671 nm).", "Measured: size of the birefringence 0.35 (tellurite, single crystal, at 671 nm)."], "ground_state": {"method": "r²SCAN+rVV10", "program": "dft", "energy_above_hull_meV_per_atom": 9, "magnetic_order": "none"}, "notes_on_the_results": {"notes": ["Every transition is moved up by 0.82 eV, which makes the least direct gap 3.87 eV, as in HSE06. The band gap in HSE06 is 3.80 eV, and without phonons nothing is absorbed between the two.", "The transition across r²SCAN+rVV10's least direct gap, at Γ, is forbidden or nearly so: its Kane energy 2|p|²/m is under 0.01 eV. The first transition at that point whose mean Kane energy is 1 eV or more lies 0.64 eV higher.", "Direct absorption that is under 1 per μm, but can still matter in a thick piece, begins at the least direct gap of 3.87 eV.", "Some polarisation reaches 1 per μm at 4.10 eV, and at 4.74 eV all of them do, a spread of 0.64 eV. By axis, it is first reached at 4.10 eV along a, 4.74 eV along b and 4.61 eV along c.", "Up to 11 eV, the mean ε₂, smoothed, has peaks of 7.1 at 6.0 eV and 5.1 at 9.0 eV.", "Spin–orbit coupling, which is left out, narrows the least direct gap by 0.06 eV, and may move the onsets by as much.", "The remaining notes are on the crystal's structure and ground state.", "The crystal lies 9 meV per atom above another structure of this formula, a measured one (COD 1530871) in space group P4_32_12, whose strongest bonds, judged by their lengths, form a three-dimensional network."]}, "run_times": {"this_property": ["HSE06 single point with band energies (24 atoms, 18 k-points, bands at 1 k-point): 29 s on 16 vCPUs (AMD EPYC).", "r²SCAN+rVV10 single point with independent-particle optics, 2 runs (24 atoms, 50 k-points): 50 s (1 k-point for the optics, 39 empty bands) and 13 min (77 empty bands) on 4 vCPUs (AMD EPYC).", "Together these used 62 vCPU-minutes."]}}